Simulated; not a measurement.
{"material": "amorphous Co₆₀Fe₂₉Nb₁₁", "nominal_atomic_percent": {"Co": 60.0, "Fe": 29.0, "Nb": 11.0}, "how_its_cells_were_made": "The learned potential PET-OMat-S 1.0 cooled 4 melts of about 100 atoms (starting temperature 1800 to 2000 K) at 14 to 46 K/ps, with its pressure corrected to DFT's, to 45% of their starting temperature, and then to 300 K in a few ps. VASP, in r²SCAN at one k-point, with collinear spin from a ferromagnetic start, then relaxed each glass's atoms and volume at 0 K. So fast a quench leaves more disorder than a real glass has, and the composition may really crystallise or unmix.", "cell": "Number 1 of 4. One cell's values scatter about the glass's.", "atoms_in_the_cell": {"Co": 59, "Fe": 29, "Nb": 11}, "structure": {"method": "A learned potential's quench, relaxed in r²SCAN by VASP.", "cubic_cell_side_angstrom": 10.596, "positions_angstrom": {"Co": [[7.87, 7.37, 0.29], [6.28, 7.14, 8.75], [7.76, 6.16, 4.73], [3.29, 2.77, 5.88], [5.77, 7.66, 1.35], [4.36, 7.79, 10.03], [4.36, 8.66, 5.2], [3.75, 7.87, 2.86], [4.73, 5.24, 8.67], [6.38, 4.29, 4.3], [5.9, 2.82, 8.91], [1.78, 7.69, 9.51], [2.16, 9.06, 4.24], [9.67, 2.08, 6.6], [5.84, 8.99, 3.27], [2.3, 3.81, 0.98], [3.59, 6.06, 0.66], [1.18, 1.98, 5.33], [5.37, 1.41, 6.85], [10.18, 3.79, 5.16], [6.51, 3.58, 0.39], [3.85, 10.58, 3.15], [5.56, 3.72, 6.51], [0.75, 7.61, 5.39], [3.29, 9.74, 9.49], [3.28, 5.09, 6.82], [8.1, 10.06, 3.97], [8.12, 6.56, 7.22], [6.27, 9.29, 9.99], [0.91, 0.71, 7.49], [8.58, 1.31, 2.38], [7.18, 5.4, 2.07], [10.43, 2.15, 9.13], [3.73, 7.33, 7.82], [8.25, 5.14, 10.23], [0.47, 2.02, 1.1], [9.05, 0.91, 0.03], [4.86, 4.31, 2.24], [0.49, 4.33, 2.56], [6.79, 2.88, 2.5], [4.22, 3.67, 10.46], [7.03, 4.76, 8.3], [10.08, 5.86, 6.33], [9.58, 5.8, 1.48], [5.71, 10.59, 5.03], [8.0, 4.3, 6.09], [4.62, 2.01, 1.61], [10.38, 2.17, 3.45], [6.22, 0.63, 2.8], [1.44, 0.39, 3.24], [6.77, 8.39, 5.44], [3.05, 6.8, 5.09], [8.65, 4.15, 3.45], [10.42, 8.78, 3.41], [9.42, 4.32, 8.03], [8.26, 2.82, 9.54], [3.19, 0.42, 5.35], [7.57, 2.39, 7.37], [10.31, 8.73, 7.58]], "Fe": [[1.24, 6.12, 0.8], [9.26, 0.33, 8.16], [2.38, 5.15, 9.32], [7.78, 8.75, 7.91], [4.57, 1.06, 9.7], [10.26, 8.06, 1.05], [1.44, 6.48, 7.36], [4.98, 2.2, 4.23], [3.16, 0.9, 7.67], [8.92, 3.35, 1.22], [3.78, 3.14, 8.14], [4.15, 4.58, 4.66], [1.29, 7.04, 3.05], [1.58, 4.96, 4.96], [2.12, 2.25, 9.69], [2.62, 0.86, 1.08], [9.05, 8.14, 5.52], [6.98, 0.52, 8.76], [5.88, 5.74, 0.07], [7.67, 10.58, 6.35], [8.89, 9.27, 9.99], [6.75, 1.25, 0.49], [7.55, 9.76, 1.41], [4.8, 9.98, 1.11], [0.15, 4.17, 10.26], [2.91, 5.43, 2.8], [5.52, 6.54, 3.6], [9.96, 6.09, 3.95], [10.28, 10.41, 1.79]], "Nb": [[0.78, 10.14, 9.76], [1.22, 3.56, 7.42], [10.4, 10.49, 5.32], [10.0, 6.74, 9.25], [5.16, 9.46, 7.54], [5.62, 6.33, 6.33], [2.53, 2.66, 3.28], [8.08, 7.73, 2.88], [7.71, 1.98, 4.8], [2.2, 9.08, 6.96], [2.19, 8.88, 1.31]]}}, "density": {"method": "The volume that VASP's r²SCAN gave after the learned potential's quench.", "known_error": "Against 31 measured amorphous metals it was 3% high on average, and its root-mean-square error in a change was 9%.", "g_per_cm3": 8.54}}